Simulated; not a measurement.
{"material": "Cu(111) on Li₂SiO₃(100) (lithium metasilicate structure)", "family": "metal films on oxides and halides", "design": {"metal": "Cu(111)", "substrate": "Li2SiO3(100)"}, "interface": "Cu(111) on Li₂SiO₃(100) (lithium metasilicate structure)", "metal_structure": "fcc", "model": "A clean film on a clean face, at 0 K. It is strained to a common cell with at least six of its atoms to a layer, and never to a smaller one or a multiple of that, even where the two lattices match, so it usually meets the face at many different sites. The work of adhesion is the work to part them, or twice the metal's surface energy if that is less. The contact angle follows from it by the Young–Dupré equation.", "method": "r²SCAN+rVV10 with PAW at 450 eV, in the DFT code. The learned potential PET-MAD searched for the face's reconstruction and the film's placing, and DFT relaxed the lowest that it found, with the ceramic's lower half held and the film's outer layers rigid. There is no dipole correction. Each material's crystal and surface energy, and an insulator's band edges, were calculated once beforehand, and aren't among this design's timed runs.", "check_against_measurements": {"summary": "The work of adhesion was compared with published wetting, mostly read at second hand (Harding 1970, Ogino 1973, Li 1992, Gladkikh 2015, and others). Nearly all is of liquid drops, whose works were divided by 0.78, the median ratio of the liquids' measured tensions to the calculated surface energies. On 46 pairs, changes were 0.73 J/m² off, against 0.84 for predicting none, but changes of substrate alone were no better than predicting none, and Fe, Co and Ni on silica came out about 1 J/m² too low. So the least change is supported only for a change of metal. A single contact angle, fitted to all pairs, does better, at 0.60. Pairs that reacted in the laboratory were left out, though some are allowed here, such as Ti on MgO. The angle was not scored, and the height and the barrier are unchecked. Three pairs that were found later, on Y₂O₃ and BaTiO₃, were missed by 0.4 to 0.6 J/m², and leave those figures nearly as they are. Only 16 of the listed crystals were compared, so the rest are unchecked, as are films of Sb, Bi and compounds.", "properties": {"work of adhesion": {"bar": "missed, with an error in a change of 0.73 J/m² where at most 0.45 was allowed, and 73% of signs right where 80% were needed", "least_change_taken_as_resolved": "0.8 J/m²"}}, "failed": {"a work of adhesion's change between two substrates": "an error in a change of 0.68 J/m², against a bar of 0.45 and 0.60 for predicting no change"}}, "work_of_adhesion_J_per_m2": 0.5, "work_to_part_J_per_m2": 0.5, "work_to_part_before_sides_relax_J_per_m2": 0.57, "work_to_part_by_PET_MAD_J_per_m2": 0.3, "contact_angle_degrees": 137, "metal_surface_energy_J_per_m2": 1.85, "ceramic_surface_energy_mean_of_both_faces_J_per_m2": 0.81, "first_layer_above_highest_ceramic_atom_angstrom": 2.38, "first_layer_to_nearest_ceramic_atom": {"Cu–Li": {"least_angstrom": 2.57, "mean_angstrom": 2.84}, "Cu–O": {"least_angstrom": 2.32, "mean_angstrom": 2.93}, "Cu–Si": {"least_angstrom": 3.71, "mean_angstrom": 4.16}}, "in_the_top_angstrom_of_a_cell_of_the_bare_face": "2 Li and 2 O", "area_angstrom2": 74.5, "film_principal_strains": [0.0681, -0.0229], "angle_as_laid_between_film_shortest_in_plane_bond_and_face_shortest_repeat_degrees": 9.3, "k_mesh": [4, 3, 1], "electron_barrier_with_HSE06_edges_eV": 3.56, "ceramic_HSE06_gap_on_its_mesh_eV": 7.23, "barrier_range_over_the_middle_atoms_eV": 0.19, "barrier_definition": "The bulk's HSE06 conduction edge, lined up on the electrostatic potential at the slab's middle atoms, less the slab's r²SCAN+rVV10 Fermi level. The range is the span of those atoms' line-ups. That span is between single sites of a thin, relaxed slab, and isn't the mean's error. In 173 test designs the innermost atoms alone moved the mean by at most about 0.25 eV.", "bulk_HSE06_and_r2SCAN_edges_seconds_on_16_CPUs": 12, "crystals": ["Li₂SiO₃ is indexed in Cmc21, with a = 9.319 Å, b = 5.339 Å, c = 4.650 Å, as DFT relaxed it. It started from the Crystallography Open Database's entry 1572506, which PET-MAD relaxed first."], "structure_relaxed_by_PET_MAD": {"cell_angstrom": [[-5.339, 4.65, 0.0], [-5.339, -9.301, 0.0], [0.0, 0.0, 27.137]], "elements": ["Li", "Li", "Li", "Li", "Li", "Li", "O", "O", "O", "O", "O", "O", "Si", "Si", "Si", "Si", "Si", "Si", "O", "O", "O", "O", "O", "O", "O", "O", "O", "O", "O", "O", "Li", "Li", "Li", "Li", "Li", "Li", "Li", "Li", "Li", "Li", "Li", "Li", "O", "O", "O", "O", "O", "O", "Si", "Si", "Si", "Si", "Si", "Si", "O", "O", "O", "O", "O", "O", "O", "O", "O", "O", "O", "O", "Li", "Li", "Li", "Li", "Li", "Li", "Cu", "Cu", "Cu", "Cu", "Cu", "Cu", "Cu", "Cu", "Cu", "Cu", "Cu", "Cu", "Cu", "Cu", "Cu", "Cu", "Cu", "Cu", "Cu", "Cu", "Cu", "Cu", "Cu", "Cu", "Cu", "Cu", "Cu", "Cu", "Cu", "Cu", "Cu", "Cu", "Cu", "Cu", "Cu", "Cu", "Cu", "Cu", "Cu", "Cu", "Cu", "Cu", "Cu", "Cu", "Cu", "Cu", "Cu", "Cu", "Cu", "Cu", "Cu", "Cu"], "positions_angstrom": [[-4.538, -6.996, 5.5], [-4.538, 2.305, 5.5], [-4.538, -2.346, 5.5], [-6.14, -4.671, 5.5], [-0.801, -0.02, 5.5], [-6.14, -0.02, 5.5], [-9.691, -4.212, 5.651], [-4.352, 0.438, 5.651], [-4.352, -4.212, 5.651], [-6.327, -1.887, 5.651], [-6.327, -6.538, 5.651], [-6.327, 2.763, 5.651], [-7.082, -2.292, 6.988], [-7.082, -6.943, 6.988], [-1.743, -2.292, 6.988], [-8.936, -4.618, 6.988], [-3.597, 0.033, 6.988], [-3.597, -4.618, 6.988], [-7.385, -3.95, 6.983], [-2.046, 0.701, 6.983], [-7.385, 0.701, 6.983], [-8.633, -1.625, 6.983], [-8.633, -6.275, 6.983], [-3.294, -1.625, 6.983], [-6.351, -1.914, 8.359], [-6.351, -6.565, 8.359], [-6.351, 2.736, 8.359], [-9.667, -4.24, 8.359], [-4.328, 0.411, 8.359], [-4.328, -4.24, 8.359], [-6.178, -4.645, 8.622], [-0.838, 0.006, 8.622], [-6.178, 0.006, 8.622], [-4.501, -6.97, 8.622], [-4.501, 2.331, 8.622], [-4.501, -2.32, 8.622], [-7.166, -2.334, 10.03], [-7.17, -6.962, 10.03], [-1.839, -2.33, 10.031], [-8.821, -4.635, 10.019], [-3.494, -0.01, 10.023], [-3.51, -4.658, 10.028], [-6.955, -4.255, 10.324], [-1.649, 0.42, 10.371], [-7.013, 0.405, 10.358], [-9.026, -1.938, 10.32], [-3.694, 2.751, 10.292], [-3.688, -1.927, 10.329], [-4.39, -6.954, 11.702], [-4.411, 2.342, 11.652], [-4.408, -2.293, 11.702], [-6.244, -4.629, 11.7], [-0.902, 0.019, 11.72], [-6.244, 0.012, 11.694], [-10.038, -3.958, 11.74], [-4.704, 0.688, 11.646], [-4.699, -3.947, 11.75], [-5.96, -1.639, 11.705], [-5.936, -6.282, 11.729], [-5.955, 3.016, 11.713], [-8.94, -1.871, 13.017], [-3.626, 2.704, 12.987], [-3.643, -1.83, 13.028], [-7.047, -4.228, 13.015], [-1.651, 0.414, 13.084], [-6.938, 0.417, 13.083], [-8.825, -4.72, 13.184], [-3.498, 0.079, 13.139], [-3.449, -4.666, 13.207], [-7.164, -2.365, 13.211], [-7.157, -6.971, 13.19], [-1.848, -2.321, 13.225], [-3.786, -1.221, 15.432], [-6.609, 2.424, 15.698], [-4.206, 1.334, 15.546], [-5.84, -2.573, 15.62], [-3.385, -3.665, 15.663], [-6.327, -0.053, 15.28], [-5.429, -5.098, 15.575], [-8.356, -1.545, 15.533], [-7.467, -6.538, 15.682], [-5.038, -7.615, 15.561], [-7.847, -4.044, 15.578], [-7.043, -9.057, 15.308], [-9.913, -5.468, 15.597], [-4.831, -0.134, 17.44], [-2.377, -1.166, 17.534], [-5.148, 2.385, 17.61], [-6.876, -1.523, 17.529], [-4.38, -2.596, 17.598], [-7.208, 0.94, 17.57], [-6.42, -4.042, 17.589], [-3.958, -5.124, 17.575], [-8.481, -5.465, 17.603], [-5.992, -6.555, 17.591], [-8.904, -2.991, 17.557], [-8.064, -8.027, 17.536], [-5.668, -9.068, 17.517], [-5.784, 0.956, 19.581], [-3.319, -0.117, 19.581], [-0.855, -1.191, 19.581], [-7.837, -0.475, 19.581], [-5.373, -1.548, 19.581], [-2.908, -2.622, 19.581], [-7.426, -2.979, 19.581], [-4.962, -4.052, 19.581], [-9.48, -4.41, 19.581], [-7.016, -5.483, 19.581], [-4.551, -6.556, 19.581], [-9.069, -6.914, 19.581], [-6.605, -7.987, 19.581], [-3.867, -1.429, 21.637], [-6.742, 2.148, 21.637], [-4.278, 1.075, 21.637], [-5.92, -2.86, 21.637], [-3.456, -3.933, 21.637], [-6.331, -0.356, 21.637], [-5.51, -5.364, 21.637], [-8.385, -1.787, 21.637], [-7.563, -6.795, 21.637], [-5.099, -7.868, 21.637], [-7.974, -4.291, 21.637], [-7.153, -9.299, 21.637], [-10.028, -5.722, 21.637]]}, "structure_relaxed_by_DFT": {"cell_angstrom": [[-5.339, 4.65, 0.0], [-5.339, -9.301, 0.0], [0.0, 0.0, 27.137]], "elements": ["Li", "Li", "Li", "Li", "Li", "Li", "O", "O", "O", "O", "O", "O", "Si", "Si", "Si", "Si", "Si", "Si", "O", "O", "O", "O", "O", "O", "O", "O", "O", "O", "O", "O", "Li", "Li", "Li", "Li", "Li", "Li", "Li", "Li", "Li", "Li", "Li", "Li", "O", "O", "O", "O", "O", "O", "Si", "Si", "Si", "Si", "Si", "Si", "O", "O", "O", "O", "O", "O", "O", "O", "O", "O", "O", "O", "Li", "Li", "Li", "Li", "Li", "Li", "Cu", "Cu", "Cu", "Cu", "Cu", "Cu", "Cu", "Cu", "Cu", "Cu", "Cu", "Cu", "Cu", "Cu", "Cu", "Cu", "Cu", "Cu", "Cu", "Cu", "Cu", "Cu", "Cu", "Cu", "Cu", "Cu", "Cu", "Cu", "Cu", "Cu", "Cu", "Cu", "Cu", "Cu", "Cu", "Cu", "Cu", "Cu", "Cu", "Cu", "Cu", "Cu", "Cu", "Cu", "Cu", "Cu", "Cu", "Cu", "Cu", "Cu", "Cu", "Cu"], "positions_angstrom": [[-4.538, -6.996, 5.5], [-4.538, 2.305, 5.5], [-4.538, -2.346, 5.5], [-6.14, -4.671, 5.5], [-0.801, -0.02, 5.5], [-6.14, -0.02, 5.5], [-9.691, -4.212, 5.651], [-4.352, 0.438, 5.651], [-4.352, -4.212, 5.651], [-6.327, -1.887, 5.651], [-6.327, -6.538, 5.651], [-6.327, 2.763, 5.651], [-7.082, -2.292, 6.988], [-7.082, -6.943, 6.988], [-1.743, -2.292, 6.988], [-8.936, -4.618, 6.988], [-3.597, 0.033, 6.988], [-3.597, -4.618, 6.988], [-7.385, -3.95, 6.983], [-2.046, 0.701, 6.983], [-7.385, 0.701, 6.983], [-8.633, -1.625, 6.983], [-8.633, -6.275, 6.983], [-3.294, -1.625, 6.983], [-6.351, -1.914, 8.359], [-6.351, -6.565, 8.359], [-6.351, 2.736, 8.359], [-9.667, -4.24, 8.359], [-4.328, 0.411, 8.359], [-4.328, -4.24, 8.359], [-6.178, -4.645, 8.622], [-0.838, 0.006, 8.622], [-6.178, 0.006, 8.622], [-4.501, -6.97, 8.622], [-4.501, 2.331, 8.622], [-4.501, -2.32, 8.622], [-7.164, -2.327, 10.035], [-7.167, -6.962, 10.038], [-1.835, -2.325, 10.035], [-8.826, -4.635, 10.027], [-3.495, -0.004, 10.029], [-3.505, -4.653, 10.032], [-6.956, -4.25, 10.304], [-1.641, 0.415, 10.35], [-6.996, 0.404, 10.326], [-9.027, -1.936, 10.297], [-3.694, 2.745, 10.283], [-3.689, -1.924, 10.302], [-4.392, -6.951, 11.682], [-4.406, 2.345, 11.653], [-4.406, -2.291, 11.682], [-6.243, -4.625, 11.682], [-0.901, 0.021, 11.709], [-6.246, 0.018, 11.68], [-10.037, -3.956, 11.719], [-4.702, 0.69, 11.647], [-4.697, -3.947, 11.714], [-5.956, -1.635, 11.689], [-5.939, -6.28, 11.7], [-5.951, 3.018, 11.701], [-8.94, -1.866, 12.99], [-3.615, 2.718, 12.978], [-3.628, -1.838, 12.997], [-7.038, -4.22, 12.997], [-1.657, 0.421, 13.062], [-6.971, 0.43, 13.042], [-8.819, -4.703, 13.183], [-3.494, 0.062, 13.146], [-3.461, -4.659, 13.195], [-7.162, -2.35, 13.2], [-7.144, -6.975, 13.178], [-1.842, -2.326, 13.198], [-3.807, -1.201, 15.494], [-6.627, 2.414, 15.704], [-4.214, 1.332, 15.572], [-5.847, -2.593, 15.631], [-3.393, -3.66, 15.674], [-6.308, -0.082, 15.392], [-5.438, -5.106, 15.591], [-8.36, -1.535, 15.564], [-7.484, -6.53, 15.688], [-5.038, -7.619, 15.57], [-7.877, -4.032, 15.617], [-7.058, -9.056, 15.372], [-9.931, -5.472, 15.612], [-4.824, -0.118, 17.498], [-2.367, -1.161, 17.548], [-5.158, 2.394, 17.61], [-6.872, -1.523, 17.545], [-4.385, -2.591, 17.604], [-7.221, 0.953, 17.584], [-6.424, -4.039, 17.596], [-3.964, -5.114, 17.586], [-8.485, -5.459, 17.607], [-6.0, -6.549, 17.592], [-8.916, -2.972, 17.575], [-8.066, -8.009, 17.549], [-5.66, -9.057, 17.539], [-5.775, 0.969, 19.581], [-3.31, -0.105, 19.581], [-0.846, -1.178, 19.581], [-7.828, -0.462, 19.581], [-5.364, -1.536, 19.581], [-2.9, -2.609, 19.581], [-7.418, -2.966, 19.581], [-4.953, -4.04, 19.581], [-9.471, -4.397, 19.581], [-7.007, -5.47, 19.581], [-4.542, -6.544, 19.581], [-9.06, -6.901, 19.581], [-6.596, -7.975, 19.581], [-3.858, -1.416, 21.637], [-6.733, 2.161, 21.637], [-4.269, 1.088, 21.637], [-5.912, -2.847, 21.637], [-3.447, -3.92, 21.637], [-6.322, -0.343, 21.637], [-5.501, -5.351, 21.637], [-8.376, -1.774, 21.637], [-7.554, -6.782, 21.637], [-5.09, -7.855, 21.637], [-7.965, -4.278, 21.637], [-7.144, -9.286, 21.637], [-10.019, -5.709, 21.637]]}, "run_times": ["search of a film's placings with PET-MAD (124 atoms): 82 s on 16 vCPUs (AMD EPYC).", "r²SCAN+rVV10 relaxation of a slab, 5 runs (52 to 124 atoms): 43 to 324 s each on 16 vCPUs (AMD EPYC).", "r²SCAN+rVV10 levels of a slab (124 atoms): 95 s on 16 vCPUs (AMD EPYC)."]}